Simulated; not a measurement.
{"formula": "ScV2Ru5B2", "space_group": "Cmmm", "property": "electric field gradients and quadrupole couplings", "method": {"name": "r²SCAN", "program": "dft", "known_error": "In our tests on 74 crystals, none a known magnet or with a U, 83 quadrupole couplings lay typically 10% from the measured ones, but small ones can be far off, and in four salts with nearly degenerate d orbitals Fe's Mössbauer splittings were mostly 1.6 to 3 times too large."}, "notes": ["The gradients are for atoms at rest. Vzz is the tensor's principal value of largest size. A coupling is the size of eQVzz/h, for the isotope's tabulated quadrupole moment Q (Stone, IAEA, INDC(NDS)-0833, 2021). A site's number counts its element's sites in the structure's order.", "The gradients are those of the magnetic state, whose order, uneven filling of the orbitals or slight distortion can give a site a gradient or an asymmetry that the structure's symmetry forbids. Where it makes a site's atoms differ, the largest is given. An NQR line leaves out the hyperfine field of that order, which would split it."], "caution": "Some of these results are doubtful; see the notes after them.", "structure": {"cell": {"a": 13.001, "b": 13.028, "c": 2.958}, "sites": [["Sc", "4g", 0.175, 0, 0], ["V", "4e", 0.25, 0.25, 0], ["V", "4i", 0, 0.3246, 0], ["Ru", "2c", 0.5, 0, 0.5], ["Ru", "2d", 0, 0, 0.5], ["Ru", "8q", 0.1054, 0.1856, 0.5], ["Ru", "8q", 0.1731, 0.3886, 0.5], ["B", "4g", 0.3757, 0, 0], ["B", "4i", 0, 0.1233, 0]], "relaxed_in": "r²SCAN", "starting_structure": "a guess, made by putting other elements into another crystal's structure, and relaxing or resizing it with learned potentials"}, "values": {"sites": {"Sc": {"Vzz_1e21_V_per_m2": -2.45, "asymmetry": 0.87, "isotope": "45Sc", "quadrupole_coupling_size_MHz": 13.0, "highest_NQR_line_MHz": 2.57}, "V1": {"Vzz_1e21_V_per_m2": -0.89, "asymmetry": 0.67, "isotope": "51V", "quadrupole_coupling_size_MHz": 1.13, "highest_NQR_line_MHz": 0.23}, "V2": {"Vzz_1e21_V_per_m2": -0.48, "asymmetry": 0.53, "isotope": "51V", "quadrupole_coupling_size_MHz": 0.6, "highest_NQR_line_MHz": 0.125}, "Ru1": {"Vzz_1e21_V_per_m2": -6.64, "asymmetry": 0.47, "isotope": "101Ru", "quadrupole_coupling_size_MHz": 73.8, "highest_NQR_line_MHz": 21.3}, "Ru2": {"Vzz_1e21_V_per_m2": 6.99, "asymmetry": 0.58, "isotope": "101Ru", "quadrupole_coupling_size_MHz": 77.8, "highest_NQR_line_MHz": 22.0}, "Ru3": {"Vzz_1e21_V_per_m2": -3.93, "asymmetry": 0.45, "isotope": "101Ru", "quadrupole_coupling_size_MHz": 43.8, "highest_NQR_line_MHz": 12.7}, "Ru4": {"Vzz_1e21_V_per_m2": 0.92, "asymmetry": 0.69, "isotope": "101Ru", "quadrupole_coupling_size_MHz": 10.2, "highest_NQR_line_MHz": 2.84}, "B1": {"Vzz_1e21_V_per_m2": -0.07, "asymmetry": 0.05, "Vzz_axis": "along c", "isotope": "11B", "quadrupole_coupling_size_MHz": 0.072, "highest_NQR_line_MHz": 0.036}, "B2": {"Vzz_1e21_V_per_m2": 0.07, "asymmetry": 0.26, "Vzz_axis": "along b", "isotope": "11B", "quadrupole_coupling_size_MHz": 0.065, "highest_NQR_line_MHz": 0.033}}}, "ground_state": {"method": "r²SCAN", "program": "dft", "energy_above_hull_meV_per_atom": 0, "magnetic_order": "antiferromagnetic", "kind_of_order_is_decided_in_this_method": false}, "notes_on_the_results": {"notes": ["By Löwdin's projections, B1's p orbital along the axis of Vzz holds 0.84 electrons, and the two across it 0.90 each on average; B2's p orbital along the axis of Vzz holds 0.89 electrons, and the two across it 0.88 each on average. These counts move charge from anions to cations, so they compare only between sites with like neighbours, and to about 0.03 electron. In our tests an imbalance of under 0.2 electron followed the gradient poorly.", "At Sc, V1, V2, Ru1, Ru2, Ru3 and Ru4, a coarser mesh of k-points may change the gradient by up to a quarter, or by 0.04 × 10²¹ V/m² where it is small.", "Where the asymmetry is near 1, Vzz's sign and axis say little.", "The remaining notes are on the crystal's structure and ground state.", "The magnetic order is undecided, since the lowest states are too close to rank with confidence. DFT often gives a metal weak moments that the real one lacks, so this one's may not be real."]}, "run_times": {"this_property": ["r²SCAN single point with electric field gradients, 2 runs (20 atoms, spin-polarised): 2.6 min (360 k-points) and 4.7 min (768 k-points) on 16 vCPUs (AMD EPYC).", "r²SCAN single point (20 atoms, 360 k-points, spin-polarised): 2.9 min on 16 vCPUs (AMD EPYC).", "Together these used 2.7 vCPU-hours."]}}